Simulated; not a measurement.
{"formula": "CoTa2O6", "space_group": "P4_2/mnm", "property": "shifts of the vibrations at Γ with pressure", "method": {"name": "harmonic modes at Γ, from force constants by displacements in r²SCAN+U, in cells with 2% less and more volume, with the shape and atoms relaxed, in the same magnetic order", "program": "The DFT code, with our own scripts for the modes and their slopes", "known_error": "We haven't tested a magnet's slopes against measurement, but in 14 insulators without moments, half of 62 measured slopes, all under 10 cm⁻¹ per GPa, were met within 0.4."}, "notes": ["A Grüneisen parameter is −d ln ν/d ln V, and a slope is that times the frequency over the bulk modulus, both at zero pressure and 0 K.", "Under 50 cm⁻¹ neither a Grüneisen parameter nor a slope counts as a value, since a small error in the forces can change them much.", "In our tests, two codes' Grüneisen parameters differed by up to 0.15 for lines above 170 cm⁻¹, and mostly by up to 0.4 for those from 90 to 150, and none under 90 was compared. For a line near 90 cm⁻¹ that pressure softens fast, they were −5.9 and −4.4.", "Polar modes are taken at their transverse frequencies.", "The magnetic order lowers the symmetry, and so splits some lines. Their means are given.", "The values leave out spin–orbit coupling.", "The remaining notes are on the crystal's structure and ground state.", "In our tests on oxides, the gap in r²SCAN with a U missed measured ones by 0.5 eV on average, and was about as often too wide as too narrow.", "r²SCAN+U can choose the wrong magnetic order, or give one to a crystal that really has none."], "structure": {"cell": {"a": 4.749, "c": 9.162}, "sites": [["Co", "2a", 0, 0, 0], ["Ta", "4e", 0, 0, 0.331], ["O", "4f", 0.3114, 0.3114, 0], ["O", "8j", 0.2954, 0.2954, 0.3231]], "relaxed_in": "r²SCAN+U (U = 2.3 eV on Co)", "starting_structure": "a measured one from the Crystallography Open Database"}, "values": {"highest_mode_slope_cm-1_per_GPa": 4.4, "highest_mode_gruneisen_parameter": 1.01, "least_gruneisen_parameter_of_modes_from_50_cm-1": -5.8, "modes": [{"frequency_cm-1": 32, "symmetry": "Eg", "allowed_in": "Raman", "gruneisen_parameter": null, "slope_cm-1_per_GPa": null, "kinetic_energy_and_motion": "Ta 99%"}, {"frequency_cm-1": 124, "symmetry": "B1u", "allowed_in": "neither Raman nor infrared", "gruneisen_parameter": 0.1, "slope_cm-1_per_GPa": 0.1, "kinetic_energy_and_motion": "Ta 78%, Co 17%"}, {"frequency_cm-1": 128, "symmetry": "Eu", "allowed_in": "infrared", "gruneisen_parameter": 0.7, "slope_cm-1_per_GPa": 0.4, "kinetic_energy_and_motion": "Co 61%, Ta 34%"}, {"frequency_cm-1": 132, "symmetry": "B1g", "allowed_in": "Raman", "gruneisen_parameter": -5.8, "slope_cm-1_per_GPa": -3.7, "kinetic_energy_and_motion": "O 100%"}, {"frequency_cm-1": 178, "symmetry": "Eg", "allowed_in": "Raman", "gruneisen_parameter": 0.29, "slope_cm-1_per_GPa": 0.2, "kinetic_energy_and_motion": "Ta 66%, O 34%"}, {"frequency_cm-1": 191, "symmetry": "Eu", "allowed_in": "infrared", "gruneisen_parameter": 3.15, "slope_cm-1_per_GPa": 2.9, "kinetic_energy_and_motion": "Co 75%, Ta 22%"}, {"frequency_cm-1": 200, "symmetry": "A1u", "allowed_in": "neither Raman nor infrared", "gruneisen_parameter": -1.6, "slope_cm-1_per_GPa": -1.6, "kinetic_energy_and_motion": "O 100%"}, {"frequency_cm-1": 209, "symmetry": "B2g", "allowed_in": "Raman", "gruneisen_parameter": 1.2, "slope_cm-1_per_GPa": 1.2, "kinetic_energy_and_motion": "Ta 86%"}, {"frequency_cm-1": 216, "symmetry": "A2g", "allowed_in": "neither Raman nor infrared", "gruneisen_parameter": -1.1, "slope_cm-1_per_GPa": -1.2, "kinetic_energy_and_motion": "O 100%"}, {"frequency_cm-1": 219, "symmetry": "Eu", "allowed_in": "infrared", "gruneisen_parameter": 1.2, "slope_cm-1_per_GPa": 1.3, "kinetic_energy_and_motion": "O 78%"}, {"frequency_cm-1": 229, "symmetry": "Eg", "allowed_in": "Raman", "gruneisen_parameter": 1.48, "slope_cm-1_per_GPa": 1.6, "kinetic_energy_and_motion": "O 71%, Ta 29%"}, {"frequency_cm-1": 238, "symmetry": "A1g", "allowed_in": "Raman", "gruneisen_parameter": 0.63, "slope_cm-1_per_GPa": 0.7, "kinetic_energy_and_motion": "Ta 98%"}, {"frequency_cm-1": 239, "symmetry": "Eu", "allowed_in": "infrared", "gruneisen_parameter": 2.09, "slope_cm-1_per_GPa": 2.4, "kinetic_energy_and_motion": "Ta 49%, Co 40%"}, {"frequency_cm-1": 241, "symmetry": "A2u", "allowed_in": "infrared", "gruneisen_parameter": 1.42, "slope_cm-1_per_GPa": 1.7, "kinetic_energy_and_motion": "Co 75%, Ta 21%"}, {"frequency_cm-1": 243, "symmetry": "B1u", "allowed_in": "neither Raman nor infrared", "gruneisen_parameter": 1.36, "slope_cm-1_per_GPa": 1.6, "kinetic_energy_and_motion": "Co 79%, Ta 16%"}, {"frequency_cm-1": 285, "symmetry": "A2u", "allowed_in": "infrared", "gruneisen_parameter": 2.68, "slope_cm-1_per_GPa": 3.7, "kinetic_energy_and_motion": "O 77%; stretches Ta–O and Co–O"}, {"frequency_cm-1": 304, "symmetry": "Eu", "allowed_in": "infrared", "gruneisen_parameter": 0.09, "slope_cm-1_per_GPa": 0.1, "kinetic_energy_and_motion": "O 100%"}, {"frequency_cm-1": 315, "symmetry": "B1g", "allowed_in": "Raman", "gruneisen_parameter": 0.34, "slope_cm-1_per_GPa": 0.5, "kinetic_energy_and_motion": "O 100%"}, {"frequency_cm-1": 395, "symmetry": "Eg", "allowed_in": "Raman", "gruneisen_parameter": 1.67, "slope_cm-1_per_GPa": 3.2, "kinetic_energy_and_motion": "O 95%; stretches Co–O"}, {"frequency_cm-1": 403, "symmetry": "B2u", "allowed_in": "neither Raman nor infrared", "gruneisen_parameter": -0.17, "slope_cm-1_per_GPa": -0.3, "kinetic_energy_and_motion": "O 100%"}, {"frequency_cm-1": 419, "symmetry": "B1u", "allowed_in": "neither Raman nor infrared", "gruneisen_parameter": 1.97, "slope_cm-1_per_GPa": 4.0, "kinetic_energy_and_motion": "O 95%; stretches Co–O"}, {"frequency_cm-1": 426, "symmetry": "A2g", "allowed_in": "neither Raman nor infrared", "gruneisen_parameter": 0.08, "slope_cm-1_per_GPa": 0.2, "kinetic_energy_and_motion": "O 100%"}, {"frequency_cm-1": 429, "symmetry": "Eu", "allowed_in": "infrared", "gruneisen_parameter": 1.74, "slope_cm-1_per_GPa": 3.6, "kinetic_energy_and_motion": "O 93%; stretches Co–O"}, {"frequency_cm-1": 445, "symmetry": "Eg", "allowed_in": "Raman", "gruneisen_parameter": 1.34, "slope_cm-1_per_GPa": 2.9, "kinetic_energy_and_motion": "O 100%; stretches Ta–O"}, {"frequency_cm-1": 466, "symmetry": "A1g", "allowed_in": "Raman", "gruneisen_parameter": 1.45, "slope_cm-1_per_GPa": 3.3, "kinetic_energy_and_motion": "O 99%; stretches Co–O"}, {"frequency_cm-1": 499, "symmetry": "Eu", "allowed_in": "infrared", "gruneisen_parameter": 1.93, "slope_cm-1_per_GPa": 4.7, "kinetic_energy_and_motion": "O 93%; stretches Ta–O and Co–O"}, {"frequency_cm-1": 523, "symmetry": "B2g", "allowed_in": "Raman", "gruneisen_parameter": 1.43, "slope_cm-1_per_GPa": 3.6, "kinetic_energy_and_motion": "O 93%; stretches Co–O"}, {"frequency_cm-1": 544, "symmetry": "A2u", "allowed_in": "infrared", "gruneisen_parameter": 1.42, "slope_cm-1_per_GPa": 3.8, "kinetic_energy_and_motion": "O 100%; stretches Ta–O"}, {"frequency_cm-1": 570, "symmetry": "Eu", "allowed_in": "infrared", "gruneisen_parameter": 1.64, "slope_cm-1_per_GPa": 4.5, "kinetic_energy_and_motion": "O 100%; stretches Ta–O"}, {"frequency_cm-1": 574, "symmetry": "Eg", "allowed_in": "Raman", "gruneisen_parameter": 1.33, "slope_cm-1_per_GPa": 3.7, "kinetic_energy_and_motion": "O 100%; stretches Ta–O"}, {"frequency_cm-1": 627, "symmetry": "B1u", "allowed_in": "neither Raman nor infrared", "gruneisen_parameter": 2.08, "slope_cm-1_per_GPa": 6.3, "kinetic_energy_and_motion": "O 100%; stretches Ta–O"}, {"frequency_cm-1": 640, "symmetry": "A1g", "allowed_in": "Raman", "gruneisen_parameter": 2.03, "slope_cm-1_per_GPa": 6.3, "kinetic_energy_and_motion": "O 100%; stretches Ta–O"}, {"frequency_cm-1": 676, "symmetry": "B2g", "allowed_in": "Raman", "gruneisen_parameter": 1.05, "slope_cm-1_per_GPa": 3.4, "kinetic_energy_and_motion": "O 94%; stretches Ta–O and Co–O"}, {"frequency_cm-1": 676, "symmetry": "A1g", "allowed_in": "Raman", "gruneisen_parameter": 1.14, "slope_cm-1_per_GPa": 3.7, "kinetic_energy_and_motion": "O 100%; stretches Co–O and Ta–O"}, {"frequency_cm-1": 693, "symmetry": "B1u", "allowed_in": "neither Raman nor infrared", "gruneisen_parameter": 0.6, "slope_cm-1_per_GPa": 2.0, "kinetic_energy_and_motion": "O 95%; stretches Ta–O"}, {"frequency_cm-1": 865, "symmetry": "A2u", "allowed_in": "infrared", "gruneisen_parameter": 1.0, "slope_cm-1_per_GPa": 4.2, "kinetic_energy_and_motion": "O 100%; stretches Ta–O"}, {"frequency_cm-1": 888, "symmetry": "B2g", "allowed_in": "Raman", "gruneisen_parameter": 1.01, "slope_cm-1_per_GPa": 4.4, "kinetic_energy_and_motion": "O 99%; stretches Ta–O"}], "bulk_modulus_GPa": 206, "percent_change_of_axes_for_1_percent_of_volume": {"a": 0.39, "c": 0.23}}, "ground_state": {"method": "r²SCAN+U", "program": "dft", "energy_above_hull_meV_per_atom": 0, "magnetic_order": "antiferromagnetic"}, "notes_on_the_results": {"notes": ["A separate calculation of its harmonic spectrum, by frozen waves, found no imaginary mode at its own wavevectors."]}, "run_times": {"this_property": ["r²SCAN+U relaxation in a fixed cell, 6 runs (36 atoms, 90 k-points, spin-polarised): from 46 s (2 steps) to 2.5 min (4 steps) on 16 vCPUs, summing to 9.6 min.", "r²SCAN+U finite-difference Γ-point phonons with their ground state, 3 runs (36 atoms, 24 k-points, spin-polarised): 7.7 to 15 min each on 16 vCPUs (AMD EPYC), summing to 33 min.", "Together these used 11 vCPU-hours."]}}